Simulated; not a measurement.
{"formula": "Ba3MgSb2O9", "space_group": "P6_3/mmc", "property": "the electronic and static permittivities, Born charges and optical vibrations at Γ", "method": {"name": "the dielectric response, starting from the crystal as relaxed in r²SCAN+D3", "program": "our DFT code", "run_in": "r²SCAN+D3", "as_run": ["Our DFT code calculated the response to a field and the vibrations at Γ by perturbation theory in r²SCAN+D3, for the relaxed crystal."], "by_quantity": ["birefringence: r²SCAN+D3, of the electrons alone, at long wavelengths; in size", "refractive index: r²SCAN+D3, of the electrons alone, at long wavelengths"], "in_general": "Perturbation theory gives the electronic permittivity and, except in most magnets, the Born charges. Where it can't take the ground state's functional, another stands in. Harmonic vibrations give the ions' part. Against measurements, r²SCAN's electronic permittivity was typically 5% off (HSE06's 2%), at worst 31% high or 66% low, and the top frequency 3%. Across 120 crystals, r²SCAN's static permittivity was typically 4% off below 20, and 21% above. Our DFT code gives the electrons' response and force constants. A repeat uses VASP. Our own scripts take slopes where runs give only forces or Berry phases, impose symmetry and sum rules, find the modes, and apply Gonze and Lee's formulas."}, "notes": ["Our DFT code calculated the response to a field and the vibrations at Γ by perturbation theory in r²SCAN+D3, for the relaxed crystal."], "structure": {"cell": {"a": 5.834, "c": 14.404}, "sites": [["Ba", "2b", 0, 0, 0.25], ["Ba", "4f", "1/3", "2/3", 0.0892], ["Mg", "2a", 0, 0, 0], ["Sb", "4f", "1/3", "2/3", 0.651], ["O", "6h", 0.5178, 0.0356, 0.25], ["O", "12k", 0.1688, 0.3376, 0.5836]], "relaxed_in": "r²SCAN+D3", "starting_structure": "a measured one from the Crystallography Open Database"}, "values": {"electronic_permittivity": 3.7, "static_permittivity": 16.4, "refractive_index": 1.923, "birefringence": 0.028, "lowest_optical_vibration_at_Γ_in_cm⁻¹": 57, "highest_vibration_at_Γ_without_the_longitudinal_shift_in_cm⁻¹": 779, "highest_vibration_at_Γ_with_the_longitudinal_shift_in_cm⁻¹": 779}, "notes_on_the_results": {"notes": ["Electronic permittivity ε∞, with the ions held: 3.66 in the plane of a and b and 3.77 along c, with a mean of 3.70. Well below the gap and above the vibrations, the mean gives a refractive index of 1.923, and the birefringence is 0.028, with the higher index for a field along c.", "Born charges in e, as means over directions: Ba1 +2.70, Ba2 +2.82, Mg +2.55, Sb +4.01 (principal values +3.72, +3.72 and +4.58), O1 −2.07 (principal values −2.36, −2.11 and −1.73), O2 −2.12 (principal values −2.58, −1.89 and −1.89).", "Static permittivity, with the ions free and the cell held: 15.1 in the plane of a and b and 19.0 along c, with a mean of 16.4. Of the 12.7 that the ions add to the mean, 4.56 comes from the vibration at 129 cm⁻¹ (kinetic energy 51% Ba, 24% Sb and 23% O), 2.99 from that at 103 cm⁻¹ (50% Ba, 29% Sb and 20% O) and 1.61 from that at 298 cm⁻¹ (70% O and 24% Sb). The polar vibrations' mean frequency, weighted by what each adds and taken over inverse squares, is 140 cm⁻¹.", "Optical vibrations at Γ, without the longitudinal shift, run from 57 to 779 cm⁻¹, and number 87. The lowest one's kinetic energy is 57% Ba, 26% Sb and 16% O, and the highest one's 95% O. With the field that a long polar wave brings, the polar vibrations reach 759 cm⁻¹ at most, so the highest frequency is still the 779 of one that isn't polar."]}, "run_times": {"this_calculation": ["Our DFT code, r²SCAN+D3 DFPT Γ-point phonons, permittivity and Born charges with their ground state (30 atoms, 32 k-points, 32-point k-mesh for the density and further k-points of its own for the field's response): 2.6 min on 16 vCPUs (Intel Xeon)."]}}